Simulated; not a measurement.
{"formula": "BiGaAl2S6", "space_group": "C2/c", "property": "electric field gradients and quadrupole couplings", "method": {"name": "r²SCAN+rVV10", "program": "dft", "known_error": "In our tests on 74 crystals, 83 quadrupole couplings of various elements lay typically 10% from the measured ones, and within 25% four times in five, though small ones can be far off."}, "notes": ["The gradients are for atoms at rest. Vzz is the tensor's principal value of largest size. A coupling is the size of eQVzz/h, for the isotope's tabulated quadrupole moment Q (Stone, IAEA, INDC(NDS)-0833, 2021, and for Bi arXiv:2503.19488). A site's number counts its element's sites in the structure's order. The gradients are calculated with harder PAW data than usual, which can change the gradients at elements other than Bi by about a tenth.", "Spin–orbit coupling is left out, which can move the gradients at and beside Bi. In our tests it moved some heavy elements' by next to nothing, and Bi's in Bi₂Se₃ by over half.", "The remaining notes are on the crystal's structure and ground state.", "Without spin–orbit coupling, the gap in r²SCAN+rVV10 of a compound of Pb, Bi or Po can be far wider than the real one, as it is in PbTe and Bi₂Te₃.", "With spin–orbit coupling a gap in r²SCAN+rVV10 is usually too narrow, so it needn't be nearer the real one than the gap without."], "caution": "Some of these results are doubtful; see the notes after them.", "structure": {"cell": {"a": 12.534, "b": 12.477, "c": 6.73, "beta": 112.03}, "sites": [["Bi", "4e", 0, 0.0899, 0.25], ["Ga", "4e", 0, 0.8161, 0.25], ["Al", "8f", 0.0802, 0.4148, 0.1289], ["S", "8f", 0.1195, 0.43, 0.4915], ["S", "8f", 0.1253, 0.2528, 0.0636], ["S", "8f", 0.1287, 0.0685, 0.688]], "relaxed_in": "r²SCAN+rVV10", "starting_structure": "a calculated one from the Alexandria database"}, "values": {"sites": {"Bi": {"Vzz_1e21_V_per_m2": 13.8, "asymmetry": 0.48, "Vzz_axis": "at 48° to its shortest bond (to S)", "isotope": "209Bi", "quadrupole_coupling_size_MHz": 141, "highest_NQR_line_MHz": 23.0}, "Ga": {"Vzz_1e21_V_per_m2": -4.02, "asymmetry": 0.27, "isotope": "69Ga", "quadrupole_coupling_size_MHz": 16.6, "highest_NQR_line_MHz": 8.42}, "Al": {"Vzz_1e21_V_per_m2": -2.63, "asymmetry": 0.51, "isotope": "27Al", "quadrupole_coupling_size_MHz": 9.33, "highest_NQR_line_MHz": 2.68}, "S1": {"Vzz_1e21_V_per_m2": 4.94, "asymmetry": 0.64, "isotope": "33S", "quadrupole_coupling_size_MHz": 8.29, "highest_NQR_line_MHz": 4.42}, "S2": {"Vzz_1e21_V_per_m2": 8.12, "asymmetry": 0.98, "isotope": "33S", "quadrupole_coupling_size_MHz": 13.6, "highest_NQR_line_MHz": 7.83}, "S3": {"Vzz_1e21_V_per_m2": -4.46, "asymmetry": 0.56, "isotope": "33S", "quadrupole_coupling_size_MHz": 7.48, "highest_NQR_line_MHz": 3.93}}}, "ground_state": {"method": "r²SCAN+rVV10", "program": "dft", "energy_above_hull_meV_per_atom": 82, "magnetic_order": "none"}, "notes_on_the_results": {"notes": ["By Löwdin's projections, Bi's p orbital along the axis of Vzz holds 0.67 electrons, and the two across it 0.72 each on average. These counts move charge from anions to cations, so they compare only between sites with like neighbours, and to about 0.03 electron. In our tests an imbalance of under 0.2 electron followed the gradient poorly.", "Where the asymmetry is near 1, Vzz's sign and axis say little."]}, "run_times": {"this_property": ["r²SCAN+rVV10 single point with electric field gradients (20 atoms, 90 k-points, 800 eV cutoff): 44 s on 16 vCPUs (AMD EPYC).", "r²SCAN+rVV10 single point (20 atoms, 90 k-points): 18 s on 16 vCPUs (AMD EPYC).", "Together these used 17 vCPU-minutes."]}}